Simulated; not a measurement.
{"formula": "Cu2ZnGeS4", "space_group": "Pmn2_1", "property": "vacancy", "of": {"defect": "S vacancy", "site": ["S", "2a", 0, 0.341, 0.8723], "charge": 0}, "method": {"name": "r²SCAN supercell, relaxed in a fixed cell", "program": "dft", "known_error": "In 25 pure metals the vacancy's energy was 0.3 eV from the measured one on average and up to 1.1 eV off, and five vacancies other than O's in compounds with a gap were 0.2 to 1.1 eV too low; no alloy or metallic compound was checked, and of magnetic compounds only two oxides, whose O vacancies were 0.3 and 0.9 eV too high."}, "notes": ["It is in a supercell of 64 atoms that repeats every 11.6 Å.", "In the compound the chemical potential of S is at most its element's, and wherever it is lower, the vacancy costs less by as much.", "Only the neutral defect was calculated, though in a crystal with a gap a charged one may cost less.", "An element's sites are numbered in the order in which the structure lists them.", "The remaining notes are on the crystal's structure and ground state.", "A real form can lie above another if it is made at high pressure or temperature. DFT can also misrank two forms, as r²SCAN puts rutile above anatase, and hcp Co above bcc.", "r²SCAN puts Cu's and Ag's filled d levels too high, so such a compound's gap is typically 0.6 to 1.1 eV too narrow, and can close."], "caution": "The crystal's structure or ground state is in some doubt; see the notes after the results.", "structure": {"cell": {"a": 7.414, "b": 6.482, "c": 6.17}, "sites": [["Cu", "4b", 0.2492, 0.17, 0], ["Zn", "2a", 0, 0.3437, 0.4924], ["Ge", "2a", 0, 0.6672, 0.9924], ["S", "2a", 0, 0.341, 0.8723], ["S", "2a", 0, 0.678, 0.3571], ["S", "4b", 0.2441, 0.8379, 0.8686]], "relaxed_in": "r²SCAN", "starting_structure": "a calculated one from the Materials Project"}, "values": {"formation_energy_with_its_atom_put_in_its_element_eV": 2.3, "the_same_with_no_atom_moved_eV": 3.21, "element_as": "orthorhombic S₈ (space group Fddd)", "change_of_net_moment_muB": 0.0}, "ground_state": {"method": "r²SCAN", "program": "dft", "energy_above_hull_meV_per_atom": 6, "magnetic_order": "none"}, "notes_on_the_results": {"notes": ["Of the sites that DFT relaxed, the cheapest is S1.", "Relaxing moves the nearest atoms: 1 Ge by 0.45 Å inwards; 2 Cu by 0.46 Å outwards on average; 1 Zn by 0.41 Å outwards. The only distance that shortens by 0.4 Å or more, to under 3.6 Å, is S–Zn, from 3.83 to 3.41 Å.", "The crystal's gap in r²SCAN is 0.91 eV, and the vacancy leaves no level deep in it, and no free electrons or holes. Its filled levels lie in the valence band or near it, so any electrons that it frees lie that low, which doesn't rule out a deep donor.", "A learned potential (PET-OMat) gave DFT its first guesses. It also pushed the atoms around this vacancy to look for other minima, and the lowest that it reached in that way led DFT to the same energy as another starting structure. From the undistorted crystal, DFT reached the same energy. Also relaxed: S2 from its first guess, 0.13 eV higher (its largest move is Ge's 0.46 Å); S3, 0.17 eV higher (its largest move is Zn's 0.54 Å and its shortest new contact is Cu–Zn at 3.19 Å); S2 from a pushed guess, 0.39 eV higher (its largest move is Cu's 0.77 Å and its shortest new contact is Cu–Cu at 2.55 Å).", "The remaining notes are on the crystal's structure and ground state.", "The crystal lies 6 meV per atom above another structure of this formula, one from our own calculations in space group I-4."]}, "run_times": {"this_property": ["The learned potential PET-OMat, relaxations of a supercell with a vacancy (63 atoms, 3 defect positions): 51 s on 16 vCPUs (Intel Xeon).", "r²SCAN relaxation in a fixed cell, 10 runs (2×2×2 k-mesh): from 34 s (64 atoms, 5 steps) to 2.1 min (63 atoms, 13 steps) on 16 vCPUs (AMD EPYC), summing to 10 min.", "r²SCAN single point, 23 runs (63 atoms): from 22 s (2×2×2 k-mesh) to 77 s (45 k-points) on 16 vCPUs (AMD EPYC), summing to 18 min.", "r²SCAN single point, 2 runs (16 atoms): 18 s (32 k-points) and 54 s (180 k-points) on 4 vCPUs (AMD EPYC).", "Together these used 8.0 vCPU-hours.", "Its runs, timed or not, include those on the perfect crystal, but not any shared ones behind its element's energy."]}}